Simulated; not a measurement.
{"fragment": "COOH", "formula": "CHO2", "covered_by": "(CH3)3CN*, 5 in the cell, or 3.0 a nm²", "face": "Mo(321)", "about": "Part of a network of reactions for the thermal atomic layer deposition of Mo on itself. The slab was cut from the crystal at rev-vdW-DF2's lattice (a = 3.149 Å), and is 8.2 Å thick, with its lowest 45% of atoms held. It has narrow (110) terraces, between close-packed steps. In rev-vdW-DF2's tests of this slab with Cl, CO and an adatom, a finer k-mesh than the energies' moved an energy of adsorption by up to 0.02 eV (0.9%), a wider cell (where the site was the same) by 0.010 eV (0.5%), and more held layers by 0.007 eV (0.4%), where the percentages are of those energies' mean size.", "method": "Plane-wave PAW DFT in our DFT code. rev-vdW-DF2 made the structures and vibrations, from starts that learned potentials proposed, and r²SCAN+rVV10, optB88-vdW and RPBE are single points on those structures. optB88-vdW is close kin to rev-vdW-DF2, so their agreement shows little. RPBE has no dispersion, so it binds large fragments too weakly, to the slab and to each other. A star marks what is adsorbed. Energies are electronic, with no zero-point energy unless they say so. PET-MAD ran with D3 dispersion. The slab is Mo99, with its lowest 45 atoms held, in a cell of 1.67 nm² by 27.5 Å, with a dipole correction. Its k-mesh is 2×2 shifted for structures and 2×2 shifted for energies, which are extrapolated from a Gaussian smearing of 0.2 eV. Each energy had a search for lower electronic states. rev-vdW-DF2's also tested for a magnet, and the other methods have spin only where it found one. In a bond or a structure the slab's atoms are marked (s) and the layer's (l), and z is from the slab's highest atom under the layer alone. Atoms count as bonded within 1.22 times the sum of their covalent radii plus 0.1 Å, and hollows of different stacking aren't told apart. Wavenumbers are with the slab held still, so by the reduced mass the stretch of a bond to one of its atoms is too low, by up to about half where that atom is much the lighter. The layer is held still too, so the stretch of a heavy atom's bond to one of its light atoms can be several times too low. The layer's copies are spectators, and whatever the equation names is added to them. Every structure has that same count, which stay whole on the slab but are arranged anew, and its energy is taken against the layer alone, as its own search arranged it, which needn't be the lowest way. What is added can squeeze the spectators into the rest of a small cell, which can cost more than on a wide face at this coverage. Only a metal atom that is added, bare or in a complex, may bond to spectators, and not if one of its ligands is their like. Any other bond to one counts as another species, and so as another step. Whether such a layer would form, or last at a process's temperature, isn't tested here.", "the_layer_alone_in_rev-vdW-DF2": {"copies_by_their_bonds": {"N to 3 Mo": 4, "N to 2 Mo": 1}}, "known_errors": ["Against 9 binding energies of H, O and small molecules on Ru, Rh and Ir, derived from measurements, the mean absolute error was 0.33 eV (29% of the mean size) in rev-vdW-DF2, 0.49 (43%) in r²SCAN+rVV10, 0.33 (29%) in optB88-vdW and 0.29 (25%) in RPBE. In rev-vdW-DF2, all of them were too strong. RPBE's error is mostly that of NH₃ and two alkanes, which it binds too weakly or not at all. In rev-vdW-DF2, 7 differences between them of over 0.2 eV (0.61 on average) were 25% off, and 100% had the right sign. So rev-vdW-DF2 missed our pass mark (0.2 eV and 25%, with differences under 50% off and 85% right in sign). Trends between faces are barely tested. No measured case had a halogen, a precursor or a large ligand, or was on Mo or a compound.", "That check is of clean faces. Among spectators only two values were checked, water's binding among O on Ru and CO's barrier to burning among O on Rh (with 0.44 of a layer, against the measured 0.5), and the mean absolute error was 0.18 eV (20% of the mean size) in rev-vdW-DF2, 0.33 (37%) in r²SCAN+rVV10, 0.18 (21%) in optB88-vdW and 0.27 (30%) in RPBE. These are too few for a pass.", "A lower arrangement may exist. A fragment that is no step's reactant has seldom had such a start.", "Of 161 random states and tops on covered faces, a search twice as long from another seed found one lower by over 0.1 eV for 29 (18%), by 1.12 eV at most, and only a higher one for 25. It found one for 1 of the 2 that had none.", "In 14 random cases with no spin in the narrower cells, VASP's r²SCAN+rVV10 gave the saddles' heights over their two ends within 0.008 eV of this program's on average (1.0% of their mean size), and 0.04 eV at worst."], "search": "The learned potential PET-MAD relaxed 65 starts, and then 32 changes to the lowest. Some were set aside, as it broke up (2 starts); it bonded to a spectator (1 start). Another learned potential relaxed the lowest again. DFT relaxed 4 of the proposed structures.", "reaction": "2 H2O(g) + CH4(g) → COOH* + 3.5 H2(g)", "its_energy_eV": {"covered": {"rev-vdW-DF2": 0.66, "r²SCAN+rVV10": 0.74, "optB88-vdW": 0.59, "RPBE": 2.02, "range": "1.43 eV, 143% of their mean size (0.15 eV without RPBE)", "signs": "agree"}, "clean": {"rev-vdW-DF2": 0.37, "r²SCAN+rVV10": 0.41, "optB88-vdW": 0.31, "RPBE": 1.22}}, "rise_from_the_clean_face_eV": {"rev-vdW-DF2": 0.28, "r²SCAN+rVV10": 0.32, "optB88-vdW": 0.28, "RPBE": 0.8, "range": "0.52 eV, 124% of their mean size (0.04 eV without RPBE)", "signs": "agree"}, "in_rev-vdW-DF2": {"bonded": "O to 2 Mo; C to 2 Mo; O to 1 Mo", "bonded_on_the_clean_face": "O to 2 Mo; C to 2 Mo", "bonds_to_the_slab_Å": {"O1–Mo(s)": [2.18, 2.21], "C2–Mo(s)": [2.11, 2.25], "O3–Mo(s)": [2.36]}, "own_bonds_Å": {"O1–C2": 1.36, "C2–O3": 1.46, "O3–H4": 0.98}, "bader_charge_e": -1.18, "bader_charges_e": {"O1": -1.09, "C2": 0.43, "O3": -1.07, "H4": 0.56}, "work_function_eV": {"the_layer_alone": 3.49, "with_it": 3.45}, "wavenumbers_cm-1": "175 203 262 288 348 384 438 594 820 1004 1145 3506", "to_the_nearest_spectators_Å": ["H4–H(l) 2.11", "H4–H(l) 2.23", "O1–H(l) 2.51"], "structure_Å": "O1 0.00 0.00 1.36; C2 -0.19 0.98 0.43; O3 -0.12 2.29 1.09; H4 -0.78 2.32 1.81; Mo(s) -0.69 -1.66 0.08; Mo(s) 1.65 -0.23 -0.05; Mo(s) -0.80 0.60 -1.55; Mo(s) -0.40 3.58 -0.87; H(l) -2.88 2.15 1.83; H(l) -0.29 4.03 3.15; H(l) -0.36 -1.24 3.51"}, "notes": ["Some of the clean face's values are from a cell of another width."], "run_times": ["a search for a fragment's layers with the learned potential PET-MAD (225 atoms): 6,111 s on 16 vCPUs (AMD EPYC).", "anneals by molecular dynamics, and relaxations with a learned potential, and not DFT (169 atoms): 160 s on one shared H100.", "relaxations with a learned potential, and not DFT, 2 runs (169 to 173 atoms): 2 s each on one shared H100.", "rev-vdW-DF2 relaxation of a slab in our DFT code, 9 runs (169 to 173 atoms): 235 to 986 s each on 16 vCPUs (AMD EPYC, Intel Xeon).", "rev-vdW-DF2 single point on a slab in our DFT code, with a search for lower electronic states, 6 runs (169 to 173 atoms): 89 to 1,796 s each on 16 vCPUs (AMD EPYC, Intel Xeon).", "a search for a fragment's poses with the learned potential PET-MAD (103 atoms): 592 s on 16 vCPUs (AMD EPYC).", "a search for a fragment's poses among spectators with the learned potential PET-MAD (173 atoms): 1,183 s on 16 vCPUs (Intel Xeon).", "r²SCAN+rVV10 single point on a slab in our DFT code, with a search for lower electronic states, 3 runs (169 to 173 atoms): 351 to 481 s each on 16 vCPUs (Intel Xeon).", "optB88-vdW single point on a slab in our DFT code, with a search for lower electronic states, 3 runs (169 to 173 atoms): 88 to 163 s each on 16 vCPUs (AMD EPYC, Intel Xeon).", "RPBE single point on a slab in our DFT code, with a search for lower electronic states, 3 runs (169 to 173 atoms): 77 to 208 s each on 16 vCPUs (Intel Xeon).", "rev-vdW-DF2 force constants of an adsorbate by finite differences in our DFT code (173 atoms): 986 s on 16 vCPUs (AMD EPYC)."]}